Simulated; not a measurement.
{"property": "migration barrier of a dopant or an impurity", "host": "BN", "host_structure": "zinc-blende", "guest": "C", "defect": "interstitial C", "charge": 2, "unpaired_electrons": 0, "choice_of_charge": "A rough first look in r²SCAN tried the charges +4, +2, 0 and −2. This one was taken as the lowest of those over part of the gap. It needn't be the stable one at a given Fermi level.", "definition": "The highest point of the lowest path that was found on which the guest can travel without end in at least one direction, counted from the defect's lowest form (a form is a relaxed local minimum), at a fixed charge and spin. As for diffusion in equilibrium, the path needn't pass through that form, though a guest that starts there has to get out of it first. The guest may take a host atom's site while that atom stays beside it (within 3.3 Å for the lowest form, unless the path has a lower one, and about 4.7 Å on the way, or 0.3 Å more in the larger cell). It leaves out the energy to form the defect, and any trapping at others.", "method": "Plane-wave PAW DFT in our DFT code, on the host's r²SCAN lattice, with the supercell fixed and all atoms free. Forms were relaxed from many starts and joined by climbing-image elastic bands, in r²SCAN at 420 eV, in 128 sites with one mean-value k-point. The search then went on from its low forms and hops in 432 sites with the Γ point. In all it took 105 relaxations and 94 bands in r²SCAN. r²SCAN's barrier is from single points on the deciding structures, at 520 eV with one mean-value k-point. HSE06's adds to each of those the change from r²SCAN to HSE06 in the 128-site cell, where both relaxed the forms and the bands. HSE06 had no search of its own. The barrier has no spin polarisation. Single points at 420 eV, with the searches' k-points, then tested the lowest form and the highest saddle against r²SCAN's triplet and, if that lay under 2.5 eV above, against a start with opposite spins. Warnings about magnetism can come from those. A charged cell has a uniform background, and no correction, which would nearly cancel in a barrier. There is no zero-point, thermal, spin–orbit or added dispersion term.", "known_errors": "Against measured barriers of interstitials, r²SCAN missed 13 in covalent semiconductors, mostly silicon, by 0.11 eV on average (at worst 0.75 too low); 5 of H, Li and He in TiO₂, SnO₂ and In₂O₃ by 0.42 eV on average (at worst 1.15 too low); and 10 loosely measured ones, most in nitrides, by 0.43 eV on average (at worst 1.15 too low). HSE06 did about as well. None was of a halogen or in HfO₂, ZrO₂ or Al₂O₃, and a measured barrier can include trapping or be along a harder direction. The search can miss a lower form or path. A second one, with other random starts and twice the effort, moved 3 of 97 barriers by over 0.1 eV. VASP, on the same structures, came within 0.02 eV of 18 r²SCAN barriers of closed-shell defects in hosts with a gap, on average, and 0.11 at worst.", "migration_barrier_eV": {"r2SCAN": 1.47, "HSE06": 1.58}, "r2SCAN_barrier_is_for_travel": "in all three dimensions", "directions": {"about": "These are r²SCAN's as relaxed, and those by extent count from form A. Directions and planes are in the conventional cell, and stand for their equivalents, which together may span more dimensions than one path does. All but the lowest had a lighter search, and so are upper bounds.", "r2SCAN_barriers_by_extent_of_travel_eV": {"in all three dimensions": 1.49}}, "path": {"about": "Structures and energies here are r²SCAN's as relaxed, before the final single points, and energies count from form A. A letter stands for all of a form's copies by symmetry, and a hop may be taken either way. Up to five of the lowest forms are listed, with those on the path. Other atoms than those named may lie well off their sites.", "forms": {"A": {"r2SCAN_energy_eV": 0.0, "is": "C 0.7 Å from a site of B, with a displaced B atom 1.4 Å from it. Nearest to the guest are 2 N at 1.34 Å and 1 B at 1.38 Å."}, "B": {"r2SCAN_energy_eV": 0.64, "is": "C 0.6 Å from a site of N, with a displaced N atom 1.2 Å from it. Nearest to the guest are 1 N at 1.18 Å and 2 B at 1.59 Å."}, "C": {"r2SCAN_energy_eV": 0.99, "is": "C 0.6 Å from a site of N. Nearest to the guest are 1 N at 1.15 Å and 1 B at 1.38 Å."}, "D": {"r2SCAN_energy_eV": 1.09, "is": "C 0.3 Å from a site of B, with a displaced B atom 1.5 Å from it. Nearest to the guest are 1 B at 1.46 Å and 3 N at 1.49 to 1.50 Å."}, "E": {"r2SCAN_energy_eV": 1.27, "is": "C 0.7 Å from a site of N. Nearest to the guest are 1 N at 1.24 Å, 1 N at 1.52 Å, 1 B at 1.55 Å and 2 B at 1.81 to 1.88 Å."}}, "hops": [{"hop": 1, "between": ["A", "C"], "largest_moves": "C by 0.8 Å", "r2SCAN_energies_along_it_eV": [0.0, 0.38, 1.49, 1.18, 0.99], "is_the_highest": true}, {"hop": 2, "between": ["B", "C"], "largest_moves": "C by 0.6 Å and N by 0.5 Å", "r2SCAN_energies_along_it_eV": [0.64, 0.73, 0.93, 1.0, 0.99]}], "a_sequence_of_hops_that_repeats": [1, 2, 2, 1], "at_the_highest_saddle": "Nearest to the guest are 1 N at 1.20 Å, 1 B at 1.34 Å and 1 N at 1.80 Å."}, "r2SCAN_as_relaxed_by_sites_in_the_supercell_eV": {"128": 1.47, "432": 1.49, "128, for the larger cell's form and saddle": 1.47}, "structures": {"about": "The cells are the host's r²SCAN ones. The atoms are those within 4.5 Å of the guest, in Å from it, as r²SCAN relaxed them. The saddle needn't lie beside the lowest form.", "space_group": "F-43m (216)", "conventional_cell_ang": [[3.61, 0.0, 0.0], [0.0, 3.61, 0.0], [0.0, 0.0, 3.61]], "supercell_ang": [[0.0, 10.829, 10.829], [10.829, 0.0, 10.829], [10.829, 10.829, 0.0]], "lowest_form": ["C 0.00 0.00 0.00", "N -0.46 0.89 0.89", "N -0.46 -0.89 -0.89", "B 1.38 0.00 0.00", "N 1.75 -0.97 0.96", "N 1.75 0.96 -0.97", "B -1.29 1.87 -0.05", "B -1.29 -0.05 1.87", "B -1.29 0.05 -1.88", "B -1.29 -1.88 0.05", "N -2.14 0.92 -0.93", "N -2.14 -0.93 0.92", "B 0.67 1.81 1.82", "B 0.65 1.82 -1.82", "B 0.65 -1.82 1.82", "B 0.67 -1.82 -1.82", "N -0.27 2.68 -0.90", "N -0.27 -0.90 2.69", "N -0.27 0.89 -2.69", "N -0.27 -2.69 0.89", "B -3.03 0.00 0.00", "B 2.56 0.01 1.87", "B 2.56 1.87 0.00", "B 2.56 -1.88 -0.01", "B 2.56 -0.01 -1.88", "N 1.55 2.68 0.88", "N 1.55 0.88 2.68", "N 1.56 -0.89 -2.69", "N 1.56 -2.69 -0.89", "N -2.10 2.72 0.89", "N -2.10 0.89 2.72", "N -2.10 -0.90 -2.73", "N -2.10 -2.73 -0.90", "N 3.41 0.91 0.91", "N 3.41 -0.92 -0.92", "B 0.64 3.61 -0.01", "B 0.64 -0.01 3.61", "B 0.64 0.00 -3.62", "B 0.64 -3.62 0.00", "N -0.26 2.68 2.68", "N -0.26 -2.69 -2.69", "B -3.00 1.81 1.81", "B -3.00 -1.81 -1.81", "B -3.02 1.82 -1.83", "B -3.02 -1.83 1.83", "N -3.89 0.90 0.90", "N -3.89 -0.91 -0.91", "N 1.55 2.70 -2.71", "N 1.55 -2.71 2.70", "B -1.17 3.61 1.79", "B -1.17 1.79 3.61", "B -1.17 -1.80 -3.62", "B -1.17 -3.62 -1.80", "B -1.17 3.61 -1.82", "B -1.17 -1.82 3.61", "B -1.17 1.81 -3.62", "B -1.17 -3.62 1.81", "B 4.31 0.00 0.00", "N -2.07 2.71 -2.72", "N -2.07 -2.72 2.71", "N 3.40 -0.91 2.73", "N 3.40 2.73 -0.91", "N 3.40 -2.74 0.90", "N 3.40 0.90 -2.74"], "highest_saddle": ["C 0.00 0.00 0.00", "N 0.73 0.61 -0.73", "B -0.56 -1.08 0.56", "N -1.25 0.37 1.24", "B 1.59 1.39 0.43", "B -0.43 1.39 -1.60", "N -1.37 -1.64 -0.54", "N 0.54 -1.64 1.37", "B 1.56 -0.63 -1.56", "B -0.32 1.25 2.19", "B -2.19 1.25 0.32", "N 0.57 2.16 1.26", "N -1.26 2.16 -0.57", "N 2.34 0.33 1.25", "N -1.25 0.33 -2.34", "B 1.45 -0.60 2.19", "B -2.19 -0.60 -1.45", "N 2.33 -1.47 -0.54", "N 0.54 -1.47 -2.33", "B -0.36 -2.45 -1.46", "B 1.46 -2.45 0.36", "B -0.35 3.07 0.35", "N 0.55 0.31 3.06", "N -3.06 0.31 -0.55", "B -2.20 -0.65 2.20", "N 2.41 2.18 -0.55", "N 0.55 2.18 -2.41", "B 3.26 -0.58 0.35", "B -0.35 -0.58 -3.26", "B -2.25 -2.50 0.37", "B -0.37 -2.50 2.25", "N 2.38 0.32 -2.38", "N 0.54 -3.31 -0.54", "N -1.27 -1.51 3.08", "N -3.08 -1.51 1.27", "B 1.46 3.07 -1.46", "N -1.28 -3.34 1.28", "B 3.29 1.23 -1.46", "B 1.46 1.23 -3.29", "N -1.25 2.12 3.06", "N -3.06 2.12 1.25", "N 0.55 3.94 -0.55", "B 1.47 3.06 2.18", "B -2.18 3.06 -1.47", "B -0.36 -0.60 3.98", "B -3.98 -0.60 0.36", "B 3.27 1.23 2.18", "B -2.18 1.23 -3.27", "N 2.35 -1.49 3.07", "N -3.07 -1.49 -2.35", "N 4.16 0.32 -0.55", "N 0.55 0.32 -4.16", "N 2.36 -3.31 1.26", "N -1.26 -3.31 -2.36", "B -0.37 -4.23 0.36", "B -2.16 3.03 2.15", "B 3.26 -2.40 -1.46", "B 1.46 -2.40 -3.26", "N -1.25 3.93 1.25", "N -3.05 0.31 3.05", "B 1.46 1.22 3.98", "B -3.98 1.22 -1.46", "N 2.36 2.13 3.07", "N -3.07 2.13 -2.36"]}, "warnings_in_any_run_including_those_set_aside": {"cutoff_below_recommended": "The cutoff of 420 eV is below the recommended 500 eV.", "neb_end_point": "The last end point is at least 0.347 eV higher than another geometry on the same side of the energy maximum, so the barrier from this end point is underestimated.", "barrier_in_doubt": "The path is highest at an end point, so it has no barrier, to the accuracy of force_tolerance.", "lost_moment": "An atom or the cell lost its initial magnetic moment."}, "run_times": ["a first look at one charge, with several r²SCAN relaxations side by side, in our DFT code (129 atoms): 185 s on 16 vCPUs (AMD EPYC).", "a stretch of the search, which is many r²SCAN relaxations and elastic bands, in our DFT code, 2 runs (129 to 433 atoms): 3,491 to 5,609 s each on 16 vCPUs (AMD EPYC).", "r²SCAN single point, in our DFT code, 2 runs (129 atoms): 14 to 15 s each on 16 vCPUs (AMD EPYC).", "r²SCAN single point, at the higher cutoff and on the finer mesh, in our DFT code, 2 runs (433 atoms): 71 to 72 s each on 16 vCPUs (AMD EPYC).", "relaxations in r²SCAN and then in HSE06, in our DFT code (129 atoms): 70 s on 16 vCPUs (AMD EPYC).", "elastic bands in r²SCAN and then in HSE06, with their ends' relaxations, in our DFT code (129 atoms): 266 s on 16 vCPUs (AMD EPYC).", "HSE06 single point, in our DFT code (129 atoms): 34 s on 16 vCPUs (AMD EPYC).", "r²SCAN single points that test a closed shell against spin-polarised states, in our DFT code (433 atoms): 287 s on 16 vCPUs (AMD EPYC).", "r²SCAN and HSE06 single points that test a closed shell against spin-polarised states, in our DFT code, 2 runs (129 atoms): 219 to 235 s each on 16 vCPUs (AMD EPYC)."]}